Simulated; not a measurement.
{"series": "Guests put into the same voids of amorphous Ru₇₀Ta₃₀, in which only the guest changes", "guest": "Al", "host": "amorphous Ru₇₀Ta₃₀", "what": "One extra Al atom, put in turn into each cell's roomiest void and the roomiest that lies 4.5 Å or more from that, and the lowest way that was found out of the place in which it comes to rest. That can be the site of a host atom, which it has pushed away. These are single hops, often uphill or with neighbours moving too, and not a path across the film.", "method": "Plane-wave PAW DFT in our DFT code, in neutral cells at the host's own lattice, with a Gaussian smearing of 0.1 eV and no vibrational terms. r²SCAN relaxed the atoms to about 0.025 eV/Å, and ran climbing-image elastic bands to 0.06, at the one k-point (¼, ¼, ¼) and without the program's default test that a top has only one unstable direction. Its energies are single points with a search for lower electronic states, on a shifted 2×2×2 mesh, with a smooth cutoff centred on 510 eV, and are extrapolated to no smearing. PBEsol and RPBE have the same structures, scaled to the host's volume in that functional, with no relaxation or search of their own, so a very low barrier can come out negative. They start from r²SCAN's state, or for a foreign guest from V to Ni afresh, with a moment on it.", "search": "The learned potential PET-MAD-S 1.6 let the guest fall, up to six times, to any lower state that it found within 2 Å or behind a barrier under 0.3 eV. It then pulled it in up to 16 directions until it rested in a well 2 Å or more away, and relaxed up to six of those paths. r²SCAN ran up to four of the lowest. From r²SCAN's start, another learned potential then made bands to up to 32 points around the guest, and r²SCAN ran up to three of the lowest. Where r²SCAN met a lower start, both searches proposed again from there, for up to six rounds in all. r²SCAN's lowest band from the last start that moves the guest 1.8 Å or more is given, with any that ends in a well preferred.", "definitions": "The solution energy is the cell's with the guest, less the host's and that of an atom of the guest's element. Where the host relaxed to a lower state once the guest was taken out, that state is the reference (host_settled_by_eV). The barrier is the path's top over its start, and the top over the element is the sum of those two. Any settling of the glass along the path counts in its top and end. An element's reference is its crystal, relaxed in each functional: face-centred cubic Al. A rate is (kT/h) exp(−barrier/kT), with that prefactor assumed, for a guest that is already at the start. It ignores the hop back, and so is no rate of diffusion. Neighbours lie within 0.45 Å of the sum of the two covalent radii. Charges and volumes are Bader's, and are null where the program warned of unstable basins at or beside the guest, and for Be, whose charges proved erratic. Moments are Hirshfeld's, and in a host that is otherwise no magnet a small one on the cell alone may be an artefact. atoms_near lists those within 3.6 Å of the guest, by their x, y and z from it in Å. band is at the one k-point, and gives each image's distance of the guest from its start in Å, and its energy in eV. Of the other bands, an unfinished one was usually stopped as too high, so its top is no saddle, and one to no well ends under 0.05 eV below its top. band's_warnings are the program's own codes. estimated_change_at_a_relaxed_volume_eV comes from the pressures and the bulk modulus, and isn't included in any value.", "lab_check": "This missed its check. In 16 scored cases in glasses of metals alone, the main method's mean barrier was on average 48% from the measured activation energy of diffusion (Hahn et al., 1987; Dörner and Mehrer, 1991; Sharma et al., 1994; Faupel et al., 2003; Rigoni et al., 2024), and too low in all, where our mark was 20%. So these single hops' barriers and rates shouldn't be taken for those of long-range diffusion. Changes between guests in one glass were off by a mean of 0.18 eV, or 65% of their measured size, and 8 of the 8 over 0.3 eV had the right sign. Ag's mean barrier in CuZr was 32% over a doubtful measurement that we had set aside beforehand. No solution energy was checked.", "known_errors": "Sites differ, so in nitrides and carbides a case's mean solution energy has a standard error of about 0.24 eV (34% of its typical size), and its mean barrier one of 0.23 eV (18%). In other hosts those are 0.16 eV (26%) and 0.18 eV (16%). A missed path leaves a barrier too high, and a missed site leaves a solution energy too high and usually its barrier too low. A settling of the glass that no run exposed counts as binding, and leaves a solution energy too low. The later rounds of the search lowered the first round's top by over 0.1 eV in 161 of 791 voids. In 5% of hops the motion across the top is chiefly the host's, so the barrier of the guest's own step may differ. In 15 cases, a search twice as hard from another seed moved 90 solution energies by a mean of 0.24 eV (31% of their mean size): 22 down and 14 up by over 0.1 eV, and at worst by 2.0. It moved 88 barriers by a mean of 0.29 eV (22% of their mean size): 22 down and 24 up by over 0.1 eV, and at worst by 2.5. It moved those 15 cases' mean barriers by a mean of 0.16 eV (12% of their mean size). Going from the one k-point to the mesh moved 1309 barriers of voids and vacancies by a mean of 0.05 eV (5% of their mean size), and a 3×3×3 mesh then moved 16 voids' barriers by a mean of 0.02 eV (1% of their mean size). VASP's r²SCAN, on the same structures, differed from 23 barriers by a mean of 0.005 eV (0.5% of their mean size). The test of a top's order left 13 voids' barriers unchanged, 12 of them in metallic glasses. Three more, in trial cells of nitrides, gave no comparison, as the repeat found a lower start. No larger cell was tried.", "the_host": {"cells": "3 periodic cells with no surface, chosen from four or five for a low energy and no strong Bragg peak, though so small a cell can be partly ordered or demixed. Learned potentials quenched them from the melt (NEP89, under 1 GPa, at about 100 K/ps; PET-MAD-S 1.6 at about 60 K/ps). The learned PET-MAD-S 1.6 annealed each briefly and kept whichever of 460 or more local disturbances, swaps of unlike atoms among them, lowered it, and r²SCAN relaxed it to about zero stress. Such a glass can still settle further, and a deposited film can be more porous, less pure or crystalline.", "atoms_in_a_cell": {"Ru": 70, "Ta": 30}, "in_r²SCAN_without_spin": {"density_g_cm3": 13.65, "one_cell's_rough_bulk_modulus_GPa": 280, "states_at_the_Fermi_level_per_eV_and_atom": 0.82, "mean_Bader_charges_e": {"Ru": -0.55, "Ta": 1.28}}}, "over_the_voids": {"solution_energy_eV": {"count": 6, "mean": {"r²SCAN": -0.75, "PBEsol": -0.7, "RPBE": -0.68}, "r²SCAN's_range": [-1.3, 0.03], "r²SCAN's_standard_error": 0.24, "methods'_agreement_beyond_0.05_eV": {"on_each_member's_sign": {"agree": 4, "disagree": 0, "too_close_to_tell": 2}, "on_each_pair's_order": {"agree": 13, "disagree": 1, "too_close_to_tell": 1}}}, "barrier_eV": {"count": 6, "mean": {"r²SCAN": 1.32, "PBEsol": 1.35, "RPBE": 1.23}, "r²SCAN's_range": [0.77, 2.21], "r²SCAN's_standard_error": 0.22, "methods'_agreement_beyond_0.05_eV": {"on_each_member's_sign": {"agree": 6, "disagree": 0}, "on_each_pair's_order": {"agree": 14, "disagree": 0, "too_close_to_tell": 1}}}, "top_over_the_element_eV": {"count": 6, "mean": {"r²SCAN": 0.57, "PBEsol": 0.65, "RPBE": 0.54}, "r²SCAN's_range": [-0.38, 1.26], "r²SCAN's_standard_error": 0.23, "methods'_agreement_beyond_0.05_eV": {"on_each_member's_sign": {"agree": 6, "disagree": 0}, "on_each_pair's_order": {"agree": 15, "disagree": 0}}}}, "voids": [{"cell": 1, "took_the_site_of_a_host_atom": "Ru", "solution_energy_eV": {"r²SCAN": 0.03, "PBEsol": 0.12, "RPBE": 0.1}, "barrier_eV": {"r²SCAN": 0.77, "PBEsol": 0.75, "RPBE": 0.64}, "top_over_the_element_eV": {"r²SCAN": 0.8, "PBEsol": 0.87, "RPBE": 0.74}, "end_over_start_eV": {"r²SCAN": -0.19, "PBEsol": -0.12, "RPBE": -0.22}, "log10_of_the_hop's_rate_per_s": {"100 °C": {"r²SCAN": 2.5, "PBEsol": 2.7, "RPBE": 4.3, "spread": 1.8}, "400 °C": {"r²SCAN": 7.4, "PBEsol": 7.5, "RPBE": 8.4, "spread": 1.0}}, "in_r²SCAN": {"start's_distance_from_the_void_Å": 1.2, "at_the_start": {"neighbours": {"Ru": {"count": 6, "shortest_Å": 2.44, "mean_Å": 2.57}, "Ta": {"count": 3, "shortest_Å": 2.67, "mean_Å": 2.77}}, "charge_e": 1.88, "volume_Å³": 5.6, "moment_μB": 0.0, "atoms_near": "Ru -1.24 1.03 -1.83; Ru 2.43 -0.19 0.26; Ru -0.11 -1.53 -1.94; Ru -1.13 -0.63 2.11; Ru 1.21 2.16 -0.62; Ta 0.30 1.75 1.98; Ta -2.43 -1.12 -0.60; Ta 0.40 -2.84 0.50; Ru 1.43 -1.01 2.44; Ru 1.84 0.43 -2.63; Ta -2.91 1.63 0.45; Ru 2.41 -2.06 -1.38; Ru -1.12 3.36 -0.14"}, "host_atoms_displaced_over_1_Å_at_the_start": {"Ru": 1}, "rise_in_the_cell's_pressure_on_insertion_GPa": 2.19, "estimated_change_at_a_relaxed_volume_eV": {"solution_energy": -0.08, "barrier": -0.04}, "at_the_top": {"neighbours": {"Ru": {"count": 5, "shortest_Å": 2.42, "mean_Å": 2.66}, "Ta": {"count": 5, "shortest_Å": 2.54, "mean_Å": 2.82}}, "charge_e": 1.56, "volume_Å³": 7.2, "moment_μB": 0.0, "atoms_near": "Ru -0.24 -0.82 2.27; Ru 2.33 0.37 -0.56; Ta -1.95 -0.74 -1.45; Ta 0.92 1.98 1.49; Ru -0.33 1.30 -2.31; Ru 0.68 -1.17 -2.33; Ta 1.29 -2.52 -0.01; Ta -2.57 -0.70 1.45; Ta -2.22 2.07 -0.12; Ru 2.41 -0.38 1.88; Ru -1.23 -2.97 0.61; Ru -1.48 1.76 2.45; Ru 1.95 2.63 -1.36"}, "moving_most_across_the_top": "the guest", "at_the_end": {"neighbours": {"Ru": {"count": 7, "shortest_Å": 2.47, "mean_Å": 2.68}, "Ta": {"count": 5, "shortest_Å": 2.7, "mean_Å": 2.94}}, "charge_e": 1.75, "volume_Å³": 6.4, "moment_μB": 0.0}, "jump_Å": 2.52, "neighbours_left_behind": 3, "other_atoms_that_moved_over_1_Å": ["Ru 2.8", "Ru 1.7", "Ta 1.5", "Ru 1.2"], "band": [[0.0, 0.0], [0.1, 0.05], [0.3, 0.33], [0.6, 0.58], [1.0, 0.77], [1.4, 0.71], [1.6, 0.48], [1.9, 0.59], [2.2, 0.52], [2.4, 0.36], [2.5, 0.07]], "other_bands'_tops_eV": ["1.17", "1.23 (unfinished)", "1.51 (unfinished)", "1.55 (unfinished)", "1.58 (unfinished)"], "moved_with_spin": false, "rise_in_the_cell's_pressure_from_start_to_top_GPa": 0.52}}, {"cell": 1, "took_the_site_of_a_host_atom": "Ru", "solution_energy_eV": {"r²SCAN": -0.14, "PBEsol": -0.02, "RPBE": -0.13}, "barrier_eV": {"r²SCAN": 1.4, "PBEsol": 1.44, "RPBE": 1.29}, "top_over_the_element_eV": {"r²SCAN": 1.26, "PBEsol": 1.42, "RPBE": 1.16}, "end_over_start_eV": {"r²SCAN": 1.24, "PBEsol": 1.3, "RPBE": 1.18}, "log10_of_the_hop's_rate_per_s": {"100 °C": {"r²SCAN": -6.0, "PBEsol": -6.6, "RPBE": -4.6, "spread": 2.0}, "400 °C": {"r²SCAN": 2.7, "PBEsol": 2.3, "RPBE": 3.5, "spread": 1.2}}, "in_r²SCAN": {"start's_distance_from_the_void_Å": 1.7, "at_the_start": {"neighbours": {"Ru": {"count": 7, "shortest_Å": 2.55, "mean_Å": 2.7}, "Ta": {"count": 4, "shortest_Å": 2.73, "mean_Å": 2.96}}, "charge_e": 1.64, "volume_Å³": 7.3, "moment_μB": 0.0}, "host_atoms_displaced_over_1_Å_at_the_start": {"Ru": 2, "Ta": 1}, "rise_in_the_cell's_pressure_on_insertion_GPa": 2.85, "estimated_change_at_a_relaxed_volume_eV": {"solution_energy": -0.14, "barrier": -0.04}, "at_the_top": {"neighbours": {"Ru": {"count": 6, "shortest_Å": 2.28, "mean_Å": 2.41}, "Ta": {"count": 3, "shortest_Å": 2.9, "mean_Å": 3.05}}, "charge_e": 2.02, "volume_Å³": 4.9, "moment_μB": 0.0}, "moving_most_across_the_top": "the guest", "at_the_end": {"neighbours": {"Ru": {"count": 6, "shortest_Å": 2.28, "mean_Å": 2.46}, "Ta": {"count": 4, "shortest_Å": 2.72, "mean_Å": 3.02}}, "charge_e": 1.97, "volume_Å³": 5.1, "moment_μB": 0.0}, "jump_Å": 2.0, "neighbours_left_behind": 5, "other_atoms_that_moved_over_1_Å": ["Ru 2.6", "Ta 2.2", "Ru 1.6"], "band": [[0.0, 0.0], [0.1, 0.15], [0.3, 0.24], [0.5, 0.6], [0.6, 0.77], [0.7, 0.92], [0.7, 0.84], [1.0, 1.07], [1.5, 1.38], [1.8, 1.32], [2.0, 1.28]], "other_bands'_tops_eV": ["1.80", "1.92 (unfinished)", "2.48 (unfinished)", "3.46 (unfinished)", "3.59 (unfinished)"], "moved_with_spin": false, "rise_in_the_cell's_pressure_from_start_to_top_GPa": 0.41}}, {"cell": 2, "solution_energy_eV": {"r²SCAN": -1.18, "PBEsol": -1.17, "RPBE": -1.09}, "barrier_eV": {"r²SCAN": 1.59, "PBEsol": 1.69, "RPBE": 1.49}, "top_over_the_element_eV": {"r²SCAN": 0.41, "PBEsol": 0.51, "RPBE": 0.4}, "end_over_start_eV": {"r²SCAN": 1.14, "PBEsol": 1.25, "RPBE": 1.08}, "log10_of_the_hop's_rate_per_s": {"100 °C": {"r²SCAN": -8.6, "PBEsol": -9.9, "RPBE": -7.3, "spread": 2.6}, "400 °C": {"r²SCAN": 1.2, "PBEsol": 0.5, "RPBE": 2.0, "spread": 1.5}}, "in_r²SCAN": {"start's_distance_from_the_void_Å": 0.5, "at_the_start": {"neighbours": {"Ru": {"count": 6, "shortest_Å": 2.45, "mean_Å": 2.63}, "Ta": {"count": 5, "shortest_Å": 2.62, "mean_Å": 2.83}}, "charge_e": 1.64, "volume_Å³": 6.4, "moment_μB": 0.0, "atoms_near": "Ru -1.62 0.83 -1.63; Ru 0.13 2.53 0.15; Ru 0.60 -1.25 -2.14; Ru -2.33 0.57 0.97; Ru 0.78 -2.44 0.49; Ta 1.89 0.22 1.79; Ta -1.43 -2.14 -0.75; Ta 2.09 1.39 -1.14; Ta -0.92 -1.42 2.23; Ru 2.81 -1.15 -0.51; Ta -0.59 2.08 2.52"}, "host_atoms_displaced_over_1_Å_at_the_start": {}, "rise_in_the_cell's_pressure_on_insertion_GPa": 2.13, "estimated_change_at_a_relaxed_volume_eV": {"solution_energy": -0.08, "barrier": -0.1}, "at_the_top": {"neighbours": {"Ru": {"count": 5, "shortest_Å": 2.4, "mean_Å": 2.52}, "Ta": {"count": 4, "shortest_Å": 2.64, "mean_Å": 2.8}}, "charge_e": 1.78, "volume_Å³": 6.3, "moment_μB": 0.0}, "moving_most_across_the_top": "Ru, 4.2 Å from the guest", "at_the_end": {"neighbours": {"Ru": {"count": 6, "shortest_Å": 2.48, "mean_Å": 2.66}, "Ta": {"count": 5, "shortest_Å": 2.71, "mean_Å": 2.83}}, "charge_e": 1.74, "volume_Å³": 6.4, "moment_μB": 0.0}, "jump_Å": 2.12, "neighbours_left_behind": 5, "other_atoms_that_moved_over_1_Å": ["Ta 2.1", "Ru 1.7"], "band": [[0.0, 0.0], [0.1, 0.17], [0.2, 0.72], [0.4, 1.08], [0.8, 1.4], [1.2, 1.6], [1.4, 1.67], [1.6, 1.55], [1.7, 1.39], [2.0, 1.15], [2.1, 1.15]], "other_bands'_tops_eV": ["2.25 (unfinished)", "2.42 (unfinished)", "2.54 (unfinished)", "2.71 (unfinished)", "2.88 (unfinished)"], "moved_with_spin": false, "rise_in_the_cell's_pressure_from_start_to_top_GPa": 1.07}}, {"cell": 2, "took_the_site_of_a_host_atom": "Ru", "solution_energy_eV": {"r²SCAN": -1.25, "PBEsol": -1.27, "RPBE": -1.19}, "barrier_eV": {"r²SCAN": 2.21, "PBEsol": 2.36, "RPBE": 2.15}, "top_over_the_element_eV": {"r²SCAN": 0.97, "PBEsol": 1.09, "RPBE": 0.97}, "end_over_start_eV": {"r²SCAN": 0.49, "PBEsol": 0.49, "RPBE": 0.48}, "log10_of_the_hop's_rate_per_s": {"100 °C": {"r²SCAN": -17.0, "PBEsol": -19.0, "RPBE": -16.2, "spread": 2.8}, "400 °C": {"r²SCAN": -3.4, "PBEsol": -4.5, "RPBE": -3.0, "spread": 1.5}}, "in_r²SCAN": {"start's_distance_from_the_void_Å": 1.6, "at_the_start": {"neighbours": {"Ru": {"count": 8, "shortest_Å": 2.43, "mean_Å": 2.67}, "Ta": {"count": 3, "shortest_Å": 2.82, "mean_Å": 2.97}}, "charge_e": 1.82, "volume_Å³": 6.3, "moment_μB": 0.0}, "host_atoms_displaced_over_1_Å_at_the_start": {"Ru": 2}, "rise_in_the_cell's_pressure_on_insertion_GPa": 2.25, "estimated_change_at_a_relaxed_volume_eV": {"solution_energy": -0.09, "barrier": -0.05}, "at_the_top": {"neighbours": {"Ru": {"count": 8, "shortest_Å": 2.33, "mean_Å": 2.61}, "Ta": {"count": 2, "shortest_Å": 2.69, "mean_Å": 2.82}}, "charge_e": 1.81, "volume_Å³": 5.8, "moment_μB": 0.0, "atoms_near": "Ru -2.11 0.99 -0.12; Ru 2.31 0.53 0.06; Ru 0.02 -0.32 2.46; Ru -2.04 -1.50 0.61; Ru -0.01 0.86 -2.46; Ru 1.03 -2.23 0.95; Ta 0.57 -2.12 -1.56; Ru 0.98 2.27 1.55; Ta 0.56 2.74 -0.94; Ru -1.85 -1.09 -2.05"}, "moving_most_across_the_top": "Ru, 2.3 Å from the guest", "at_the_end": {"neighbours": {"Ru": {"count": 6, "shortest_Å": 2.54, "mean_Å": 2.67}, "Ta": {"count": 5, "shortest_Å": 2.63, "mean_Å": 2.87}}, "charge_e": null, "moment_μB": 0.0}, "jump_Å": 2.75, "neighbours_left_behind": 6, "other_atoms_that_moved_over_1_Å": ["Ru 2.6"], "band": [[0.0, 0.0], [0.6, 0.61], [0.9, 1.07], [1.2, 2.18], [1.3, 2.23], [1.5, 2.39], [1.6, 2.15], [1.4, 1.39], [1.5, 1.04], [2.3, 0.91], [2.8, 0.55]], "other_bands'_tops_eV": ["2.96", "2.88 (to no well)", "3.44 (unfinished)", "3.46 (unfinished)", "3.90 (unfinished)"], "moved_with_spin": false, "rise_in_the_cell's_pressure_from_start_to_top_GPa": 0.62}}, {"cell": 3, "solution_energy_eV": {"r²SCAN": -0.64, "PBEsol": -0.73, "RPBE": -0.67}, "barrier_eV": {"r²SCAN": 1.0, "PBEsol": 0.93, "RPBE": 0.95}, "top_over_the_element_eV": {"r²SCAN": 0.36, "PBEsol": 0.2, "RPBE": 0.27}, "end_over_start_eV": {"r²SCAN": 0.7, "PBEsol": 0.74, "RPBE": 0.68}, "log10_of_the_hop's_rate_per_s": {"100 °C": {"r²SCAN": -0.6, "PBEsol": 0.3, "RPBE": 0.1, "spread": 0.9}, "400 °C": {"r²SCAN": 5.7, "PBEsol": 6.2, "RPBE": 6.1, "spread": 0.5}}, "in_r²SCAN": {"start's_distance_from_the_void_Å": 2.9, "at_the_start": {"neighbours": {"Ru": {"count": 8, "shortest_Å": 2.42, "mean_Å": 2.61}, "Ta": {"count": 2, "shortest_Å": 2.85, "mean_Å": 2.92}}, "charge_e": 2.01, "volume_Å³": 5.3, "moment_μB": 0.0, "atoms_near": "Ru 0.47 -0.46 -2.34; Ru -1.66 -0.60 1.75; Ru 0.34 0.98 2.30; Ru -1.52 1.27 -1.64; Ru 0.70 -1.79 1.85; Ru 1.72 -2.00 -0.42; Ru 2.29 0.74 -1.17; Ta -1.29 2.48 0.59; Ru -2.20 -1.40 -1.26; Ta 2.67 0.28 1.30; Ru -1.29 -2.88 0.50; Ru 1.55 2.79 0.71; Ta -3.43 0.44 0.22"}, "host_atoms_displaced_over_1_Å_at_the_start": {"Ru": 12, "Ta": 3}, "rise_in_the_cell's_pressure_on_insertion_GPa": 2.68, "estimated_change_at_a_relaxed_volume_eV": {"solution_energy": -0.13, "barrier": 0.02}, "at_the_top": {"neighbours": {"Ru": {"count": 8, "shortest_Å": 2.36, "mean_Å": 2.55}, "Ta": {"count": 2, "shortest_Å": 2.64, "mean_Å": 2.99}}, "charge_e": 1.94, "volume_Å³": 5.2, "moment_μB": 0.0}, "moving_most_across_the_top": "the guest", "at_the_end": {"neighbours": {"Ru": {"count": 8, "shortest_Å": 2.39, "mean_Å": 2.57}, "Ta": {"count": 2, "shortest_Å": 2.62, "mean_Å": 2.81}}, "charge_e": 1.93, "volume_Å³": 5.3, "moment_μB": 0.0}, "jump_Å": 3.84, "neighbours_left_behind": 8, "other_atoms_that_moved_over_1_Å": ["Ru 2.0", "Ta 1.9", "Ru 1.5", "Ta 1.3"], "band": [[0.0, 0.0], [0.5, 0.3], [0.8, 0.32], [1.6, 0.07], [1.7, 0.1], [1.8, 0.65], [2.3, 0.93], [2.6, 0.97], [2.9, 0.99], [3.4], [3.8, 0.78]], "band's_warnings": ["neb_end_point"], "other_bands'_tops_eV": ["1.78", "1.92", "1.79 (unfinished)", "1.79 (unfinished)", "2.25 (unfinished)"], "moved_with_spin": false, "rise_in_the_cell's_pressure_from_start_to_top_GPa": -0.27}}, {"cell": 3, "solution_energy_eV": {"r²SCAN": -1.3, "RPBE": -1.13}, "barrier_eV": {"r²SCAN": 0.92, "PBEsol": 0.92, "RPBE": 0.84}, "top_over_the_element_eV": {"r²SCAN": -0.38, "PBEsol": -0.19, "RPBE": -0.29}, "end_over_start_eV": {"r²SCAN": 0.39, "PBEsol": 0.46, "RPBE": 0.39}, "log10_of_the_hop's_rate_per_s": {"100 °C": {"r²SCAN": 0.5, "PBEsol": 0.5, "RPBE": 1.5, "spread": 1.0}, "400 °C": {"r²SCAN": 6.3, "PBEsol": 6.3, "RPBE": 6.9, "spread": 0.6}}, "in_r²SCAN": {"start's_distance_from_the_void_Å": 0.4, "at_the_start": {"neighbours": {"Ru": {"count": 7, "shortest_Å": 2.5, "mean_Å": 2.6}, "Ta": {"count": 4, "shortest_Å": 2.66, "mean_Å": 2.81}}, "charge_e": 1.83, "volume_Å³": 5.7, "moment_μB": 0.0, "atoms_near": "Ru 2.17 1.17 0.38; Ru -2.06 0.43 1.39; Ru 1.09 -0.18 -2.27; Ru -0.01 2.20 1.27; Ru -0.03 -2.24 -1.24; Ru 2.09 -1.52 0.06; Ta 0.87 -0.42 2.48; Ta -1.51 0.57 -2.15; Ta -2.28 -1.58 -0.33; Ru -0.80 -2.32 1.72; Ta 0.51 2.79 -1.27; Ru -2.05 2.61 -0.44"}, "host_atoms_displaced_over_1_Å_at_the_start": {"Ru": 3}, "rise_in_the_cell's_pressure_on_insertion_GPa": 1.94, "estimated_change_at_a_relaxed_volume_eV": {"solution_energy": -0.07, "barrier": -0.09}, "at_the_top": {"neighbours": {"Ru": {"count": 6, "shortest_Å": 2.35, "mean_Å": 2.64}, "Ta": {"count": 3, "shortest_Å": 2.6, "mean_Å": 3.02}}, "charge_e": 1.8, "volume_Å³": 6.8, "moment_μB": 0.0, "atoms_near": "Ru -1.24 -1.41 -1.41; Ru 0.53 0.32 -2.45; Ru 1.55 2.01 0.12; Ta -0.01 0.51 2.55; Ru 2.52 -0.35 -0.65; Ru -1.54 -1.52 1.64; Ru -0.56 2.85 1.08; Ta -2.10 1.39 -1.94; Ru 1.04 -1.96 2.36; Ru 2.65 0.32 1.87; Ru -2.65 1.44 1.27; Ta -3.24 -0.59 -0.06; Ru 1.41 -2.67 -1.77; Ta -0.33 -3.56 0.24"}, "moving_most_across_the_top": "the guest", "at_the_end": {"neighbours": {"Ru": {"count": 9, "shortest_Å": 2.41, "mean_Å": 2.68}, "Ta": {"count": 2, "shortest_Å": 2.71, "mean_Å": 2.84}}, "charge_e": 1.87, "volume_Å³": 6.0, "moment_μB": 0.0}, "jump_Å": 2.21, "neighbours_left_behind": 5, "other_atoms_that_moved_over_1_Å": ["Ru 1.7"], "band": [[0.0, 0.0], [0.0, 0.04], [0.1, 0.09], [0.1, 0.18], [0.2, 0.34], [0.4, 0.63], [0.6, 0.83], [1.1], [1.7, 0.8], [2.1, 0.54], [2.2, 0.49]], "other_bands'_tops_eV": ["1.06", "1.06", "1.06", "1.92 (unfinished)"], "moved_with_spin": false}}], "run_times": ["a search for paths on the learned potential PET-MAD-S 1.6 (101 atoms): 4,186 s on 16 vCPUs (AMD EPYC).", "r²SCAN relaxations and elastic bands in our DFT code, for a guest in a void, 13 runs (101 atoms): 38 to 175 s each on one H200.", "searches for saddles and their ends with a learned potential, and not DFT, 6 runs (101 atoms): 53 to 155 s each on one shared H100.", "searches for lower electronic states, and single points in r²SCAN, PBEsol and RPBE, in our DFT code, 8 runs (100 to 101 atoms): 44 to 144 s each on one H200.", "a search for paths on the learned potential PET-MAD-S 1.6 (101 atoms): 1,776 s on 4 vCPUs (AMD EPYC).", "r²SCAN relaxation of an element's crystal in our DFT code (1 atoms): 6 s on 8 vCPUs (AMD EPYC).", "PBEsol relaxation of an element's crystal in our DFT code (1 atoms): 5 s on 8 vCPUs (AMD EPYC).", "RPBE relaxation of an element's crystal in our DFT code (1 atoms): 6 s on 8 vCPUs (AMD EPYC).", "searches for lower electronic states, and single points in r²SCAN, PBEsol and RPBE, in our DFT code (100 atoms): 60 s on one H100."]}